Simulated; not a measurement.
{"formula": "Ca11Pd4Ag9", "space_group": "Cmmm", "property": "plasma frequency and Fermi velocity", "method": {"name": "r²SCAN", "program": "The DFT code and BoltzTraP2 26.3.1", "known_error": "In our tests on 28 metals, its plasma frequencies missed the measured ones by 13% in the median and were mostly too high, most of all in the magnets Fe and FeSn, at 1.7 and 2.6 times the measured."}, "notes": ["BoltzTraP2 interpolated the bands from 3094 irreducible k-points. The sums over the Fermi surface are at 300 K, without spin–orbit coupling. The plasma frequency is Drude's, unscreened. All electrons are taken to have one mean free path λ, which isn't calculated. Correlations that make electrons heavier are left out."], "values": {"plasma_frequency_eV": 3.93, "rms_fermi_velocity_1e5_m_per_s": 6.06, "resistivity_times_mean_free_path_1e-16_ohm_m2": 21.7, "lowest_plasma_frequency_eV": 3.56, "highest_plasma_frequency_eV": 4.51, "resistivity_times_mean_free_path_along_best_axis_1e-16_ohm_m2": 17.6, "resistivity_times_mean_free_path_along_worst_axis_1e-16_ohm_m2": 26.3}, "structure": {"cell": {"a": 14.27, "b": 21.388, "c": 3.746}, "sites": [["Ca", "2a", 0, 0, 0], ["Ca", "4g", 0.3002, 0, 0], ["Ca", "4i", 0, 0.1668, 0], ["Ca", "4i", 0, 0.369, 0], ["Ca", "8p", 0.2426, 0.1697, 0], ["Pd", "8q", 0.1476, 0.402, 0.5], ["Ag", "2c", 0.5, 0, 0.5], ["Ag", "8q", 0.1043, 0.2663, 0.5], ["Ag", "8q", 0.146, 0.0706, 0.5]], "relaxed_in": "r²SCAN", "starting_structure": "a calculated one from the Alexandria database"}, "ground_state": {"method": "r²SCAN", "program": "dft", "energy_above_hull_meV_per_atom": 29, "magnetic_order": "none"}, "notes_on_the_results": {"notes": ["The plasma frequency is 4.51 eV along c, 3.64 along a and 3.56 along b, with a root mean square of 3.93. On their own k-mesh, these sums have 0.38 states per eV and atom at the Fermi level.", "The resistivity times λ is 17.6 × 10⁻¹⁶ Ω m² along c, 22.9 along a and 26.3 along b, with a harmonic mean of 21.7."]}, "run_times": {"this_property": ["r²SCAN single point with band energies, 19 runs (24 atoms, 99 k-points): from 19 s (bands at 36 k-points) to 3.1 min (bands at 320 k-points) on 16 vCPUs, summing to 31 min.", "BoltzTraP2, band interpolation and Boltzmann transport, 6 runs (24 atoms): from 2 s (12 bands, 36 irreducible k-points) to 54 s (13 bands, 3,094 irreducible k-points) on 4 vCPUs (AMD EPYC), summing to 77 s.", "Together these used 8.4 vCPU-hours."]}}